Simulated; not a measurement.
{"formula": "La3InC", "space_group": "Pm-3m", "property": "orbital make-up of the electronic states", "method": {"name": "r²SCAN, with Löwdin's projections of the states", "program": "our DFT code", "known_error": "In our tests on 61 crystals, our DFT code and VASP agreed within 0.05 eV on a centre and 1 point on a share nine times in ten, but another choice of orbitals often changes a share by 10 to 60% of itself, and typically moves a centre by 0.1 eV, or by 0.3 for an early metal's d and 0.7 for a metal's p."}, "notes": ["Our DFT code projects the states on free atoms' orbitals, made orthogonal by Löwdin's method, and our own script averages over energy, so counts and shares are approximate.", "A shell's centre is the mean energy of the middle 80% of its filled states, over all its element's atoms, and its marks are the means around their 10% and 90% points. Its count includes its share of the bonds, so a formally empty shell has one too.", "Energies are from the Fermi level, and states are counted down to −12 eV, or −17 for La 5d, In 5s, In 5p and C 2p. A shell may have gaps between its marks, so its centre is a mean and needn't be a level. Weight in a distant band can pull a mark far out, and the centre too.", "Densities of states are of both spins, and are converged to about 5%, except beside narrow peaks and in dips. Those at the Fermi level are averaged over about 0.1 eV, so beside a steep edge they take in its tail.", "The rest of the states lies in shells that aren't named, such as most elements' outer s, or in no orbital, as between the atoms. Most metals' empty p shells aren't projected on, so their neighbours' counts and shares take in part of that weight.", "The d shell of La is wide enough to take in part of the neighbours' states, so its weight in the filled states and at the Fermi level can be too high.", "The f shell of La is empty in the free atom, so its count is mixed in from other states, and its weight in the filled states and at the Fermi level depends much on the projection.", "These states are calculated without spin–orbit coupling, which would split In 5p."], "structure": {"cell": {"a": 5.252}, "sites": [["La", "3c", 0, 0.5, 0.5], ["In", "1a", 0, 0, 0], ["C", "1b", 0.5, 0.5, 0.5]], "relaxed_in": "r²SCAN", "starting_structure": "a calculated one from the Materials Project"}, "values": {"filled_shells": {"La 5d": {"electrons_per_atom": 1.9, "centre_eV": null, "lower_mark_eV": null, "upper_mark_eV": -0.4}, "La 4f": {"electrons_per_atom": 0.2, "centre_eV": -1.12, "lower_mark_eV": -4.2, "upper_mark_eV": -0.3}, "In 5s": {"electrons_per_atom": 1.3, "centre_eV": -4.82, "lower_mark_eV": -5.1, "upper_mark_eV": -4.4}, "In 5p": {"electrons_per_atom": 2.4, "centre_eV": -0.8, "lower_mark_eV": -1.7, "upper_mark_eV": -0.2}, "C 2p": {"electrons_per_atom": 3.1, "centre_eV": -1.62, "lower_mark_eV": -2.7, "upper_mark_eV": -0.6}}, "states_at_the_fermi_level_per_eV_per_atom": 0.55, "mean_states_per_eV_per_atom_in_ranges_from_the_fermi_level": {"−1.5 to 0 eV": 1.08, "−0.3 to 0 eV": 0.58, "0 to 0.3 eV": 0.48, "0 to 1.5 eV": 0.7}, "shares_at_the_fermi_level_percent": {"La 5d": 47, "In 5p": 23, "C 2p": 17, "La 4f": 8, "the rest": 5}, "states_at_the_fermi_level_per_eV_per_atom_of_its_element": {"La 5d": 0.43, "La 4f": 0.075, "In 5s": 0.007, "In 5p": 0.62, "C 2p": 0.47}}, "ground_state": {"method": "r²SCAN", "program": "our DFT code", "energy_above_hull_meV_per_atom": 5, "magnetic_order": "none"}, "notes_on_the_results": {"notes": ["Part of La 5d lies far down, among the s bands, which pull its lower mark down to −6.5 eV, and can pull its centre too, which comes out at −1.56 eV, so neither is given as a value.", "Within 1.5 eV of the Fermi level the density of states, per eV and atom and averaged over about 0.1 eV, is highest (1.70) at −0.90 eV. It stays above half of that from −1.18 to −0.28 eV. Within 1.5 eV of the Fermi level it is lowest (0.42) at +0.25 eV."]}, "run_times": {"this_property": ["Our DFT code, r²SCAN single point with density of states (5 atoms, 7×7×7 k-mesh, 13×13×13 k-mesh for the density of states): 8 s on 4 vCPUs (AMD EPYC)."]}}